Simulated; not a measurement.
{"property": "formation energy and charge levels of a defect in a 2D semiconductor or insulator", "host": "monolayer WS₂ (2H) under 2% biaxial compression", "formula": "WS2", "defect": "Te on a site of S", "symbol": "Te_S", "series": ["Atoms on a site of S, in monolayer WS₂ under 2% biaxial compression, with what is put in changing", "Te_S in monolayer WS₂, with the biaxial strain changing"], "method": "Plane-wave PAW DFT in our DFT code, on a free-standing monolayer that repeats only in its plane, with no symmetry and no vibrations. r²SCAN+rVV10 made 67 rough relaxations in a cell of 48 sites at one k-point, from different sites, remade bonds, random moves and net spins, and from the lowest neutral shapes among 120 relaxations in a learned potential. The search had no starts from the learned potential PET-MAD. In 3,051 other cases its starts gave a neutral form over 0.1 eV (4% of a typical gap) below the other first starts' in 1.0%, and such a form of another defect in 2.4%. That test covered only neutral states. r²SCAN+rVV10 relaxed the lowest few at each charge in the main cell of 108 sites at Γ, and HSE06, which has no dispersion here, relaxed the lowest few of those, and each charge's shape at the next. r²SCAN+rVV10 also tried HSE06's lowest. rev-vdW-DF2 relaxed only r²SCAN+rVV10's lowest, or failing that HSE06's. Each of these three functionals has its own lattice, which is strained and held. Forces were brought under 0.025 eV/Å. The charges from −2 to +2 were tried. The screened hybrid is a single point on HSE06's structure. It is r²SCAN with a share of exact exchange that follows the sheet's calculated screening, from 7% at short range to 100% at long range. Spin–orbit coupling is only in the values that name it, which are single points with any moment along the normal. Each listed charge's lowest state in the main cell was tested by our DFT code's search for lower electronic states. A charged cell is corrected to a lone defect by our own form of the dielectric-slab correction (after Komsa and others, Phys. Rev. X 4, 031044), with r²SCAN+rVV10's static polarisabilities and the far atoms' potentials.", "lab_check_and_known_error": "This kind missed its lab check for levels, sites and ionisation energies, and passed it for the type of doping. The levels were measured by tunnelling in Mo and W dichalcogenides on substrates, while these sheets are free, and are themselves uncertain by 0.1 to 0.35 eV. With spin–orbit shifts added, HSE06's one-electron levels missed 21 measured depths by 0.30 eV on average (14% of the gap, against a mark of 10%), mostly by being shallower, and ordered 87% of clearly different pairs rightly. Its charge transition levels missed 12 by 0.29 eV (15%), the screened hybrid's by 0.27 (14%), and both ordered only 55% rightly. HSE06 had the measured type of doping in 24 of 26 cases, and the site, shape or spin in 10 of 14, some of them measured on thicker crystals, and two hosts' ionisation energies missed by 3% on average. Before doubtful measurements were set aside those were 25 of 29, 10 of 15 and, for three hosts, 6%. No formation energy was checked against a measurement. In r²SCAN+rVV10, and mostly in Mo and W dichalcogenides, a cell about twice as large moved formation energies and levels by 0.02 eV on average (under 1% of the mean energy or gap), though a shallow carrier's can move by 0.2. In that functional VASP repeated 49 formation energies to 0.02 eV on average (0.7% of their mean size), and 99 levels to under 0.01 eV (0.3% of the gap). In 59 cases from across this kind, a search with three times the starts found an HSE06 state that was over 0.1 eV lower (4% of a typical gap) at 10 of 195 charges, by up to 0.85 eV, though at none in a Mo or W dichalcogenide.", "definitions": "A defect counts as named while its guests stay near their sites and no other atom leaves its own by most of a bond. Other defects of the same atoms, such as swaps, weren't searched in full. Charge transition levels are thermodynamic, between the lowest shapes and spins found at each charge, and include the weakly screened energy of charging a sheet in vacuum. Of the band gaps, only the screened hybrid's and G₀W₀'s have that energy too, so a level just beyond another method's edge (a negative depth) can be inside a free sheet's gap. The screened hybrid's depths can be a few tenths of an eV too large, as its gap is mostly wider than G₀W₀'s and lacks spin–orbit coupling. A substrate or a dielectric would narrow the gap, and make donors and acceptors shallower. A carrier spreads over the cell if its mean weight on the outer half of the atoms is over 60% of that on all. A charge that is only such a carrier isn't counted, and a method that doesn't hold a charge has no value for its levels. A defect that is positive at mid-gap acts as a donor, and one that is negative as an acceptor, while a neutral one may still be a deep trap. There two charges are given where a level lies within 0.1 eV, and a neutral defect's spread carrier counts as given up. The screening length is 2π times the in-plane polarisability. One-electron levels are Kohn–Sham eigenvalues above that method's valence band, aligned by the far atoms with no charge correction. They're among the ten bands on either side of the last filled one, less those that spread over the cell. Without spin or spin–orbit coupling each holds two electrons. HSE06's solid reservoirs have r²SCAN+rVV10's cells, which are scaled to its own minimum unless they hold layers, chains or molecules. In a limit that is rich in one of the host's elements, the monolayer sets the other's, and no further compound is considered. A method in which the monolayer is unstable against its elements has no such limits. Heights count from the bent sheet, and nearest atoms are in Å from the defect's middle, with z along the normal. Moments are Hirshfeld's. A small v is a vacancy.", "notes": ["At the charge +2, r²SCAN+rVV10 didn't hold a further hole at the defect.", "At the charge +1, r²SCAN+rVV10 didn't hold a further hole at the defect.", "At the charge -1, HSE06 didn't hold a further electron at the defect.", "At the charge -2, r²SCAN+rVV10 didn't hold a further electron at the defect."], "host_values": {"lattice_constants_Å": {"HSE06": [3.096], "r²SCAN+rVV10": [3.107], "rev-vdW-DF2": [3.11]}, "bonds_in_HSE06_Å": {"W–S": [2.39]}, "band_gap_eV": {"HSE06": 2.55, "screened hybrid": 3.12, "r²SCAN+rVV10": 2.11, "rev-vdW-DF2": 1.87, "r²SCAN+rVV10 with spin–orbit coupling": 1.76}, "valence_band_from_the_vacuum_eV": {"HSE06": -6.03, "screened hybrid": -6.36, "r²SCAN+rVV10": -5.87, "rev-vdW-DF2": -5.84, "r²SCAN+rVV10 with spin–orbit coupling": -5.65}, "static_screening_length_in_r²SCAN+rVV10_Å": 36.9, "formation_energy_eV_per_formula_unit": {"HSE06": -2.7, "r²SCAN+rVV10": -2.5, "rev-vdW-DF2": -2.45}}, "formation_energy_when_neutral_eV": {"from solid Te (P3_121) and α-S": {"HSE06": 1.46, "r²SCAN+rVV10": 1.55, "rev-vdW-DF2": 1.51}, "on the two limits": "They are lower bounds, since a guest's own compounds with the host's elements may form first, which can raise them by several eV.", "W-rich, with Te from solid Te (P3_121)": {"HSE06": 0.11, "r²SCAN+rVV10": 0.3, "rev-vdW-DF2": 0.28}, "S-rich, with Te from solid Te (P3_121)": {"HSE06": 1.46, "r²SCAN+rVV10": 1.55, "rev-vdW-DF2": 1.51}}, "charge_with_the_Fermi_level_at_mid_gap": {"HSE06": "0", "screened hybrid": "0", "r²SCAN+rVV10": "0", "rev-vdW-DF2": "0"}, "charges_stable_within_the_gap": {"HSE06": [0], "screened hybrid": [0]}, "charge_transition_levels": [], "agreement_of_the_methods": "HSE06, r²SCAN+rVV10 and rev-vdW-DF2 agree on the sign of the formation energy from the elements, and span 0.09 eV, or 6% of the largest. HSE06, screened hybrid, r²SCAN+rVV10 and rev-vdW-DF2 agree on its charge at mid-gap.", "states": [{"charge": 0, "method": "HSE06", "net_spin_μB": 0, "structure": "One Te lies 0.45 Å outwards from a site of S, with 3 W at 2.70 Å.", "Bader_charges_e": ["Te -0.15"], "one_electron_levels_in_the_gap_eV": {"HSE06": [], "r²SCAN+rVV10 with spin–orbit coupling": []}, "nearest_atoms": ["Te 0.00 0.00 2.10", "W 0.00 -1.82 0.10", "W -1.57 0.91 0.10", "W 1.57 0.91 0.10", "S 0.00 0.00 -1.43", "S 1.58 -2.73 1.64", "S 3.15 0.00 1.64", "S -3.15 0.00 1.64", "S -1.58 -2.73 1.64", "S -1.57 2.73 1.64", "S 1.57 2.73 1.64"]}], "run_times": ["r²SCAN+rVV10 single point in our DFT code (48 atoms): 15 s on 4 vCPUs (AMD EPYC).", "r²SCAN+rVV10 rough relaxations of the search, up to eight in turn, in our DFT code, 15 runs (48 atoms): 76 to 1,102 s each on 4 vCPUs (AMD EPYC 9755).", "relaxations with a learned potential, and not DFT (48 atoms): 2 s on one shared H100.", "r²SCAN+rVV10 single point in our DFT code, 3 runs (108 atoms): 39 to 45 s each on 16 vCPUs (AMD EPYC 9755, Intel Xeon).", "r²SCAN+rVV10 relaxation in our DFT code, 6 runs (108 atoms): 63 to 197 s each on 16 vCPUs (AMD EPYC 9755).", "HSE06 single point in our DFT code (108 atoms): 9 s on one H200.", "HSE06 relaxation in our DFT code, 2 runs (108 atoms): 11 to 16 s each on one H100.", "HSE06 search for a lower electronic state in our DFT code (108 atoms): 40 s on one H100.", "r²SCAN+rVV10 search for a lower electronic state in our DFT code (108 atoms): 204 s on 16 vCPUs (AMD EPYC 9755).", "screened hybrid single point in our DFT code (108 atoms): 482 s on 16 vCPUs (AMD EPYC).", "screened hybrid single point with a search for a lower electronic state in our DFT code (108 atoms): 34 s on one H100.", "rev-vdW-DF2 single point in our DFT code (108 atoms): 51 s on 16 vCPUs (AMD EPYC 9755).", "rev-vdW-DF2 relaxation with a search for a lower electronic state in our DFT code (108 atoms): 89 s on 16 vCPUs (AMD EPYC 9755).", "r²SCAN+rVV10 spin–orbit single point in our DFT code (108 atoms): 10 s on one H100.", "r²SCAN+rVV10 spin–orbit single point with a search for a lower electronic state in our DFT code (108 atoms): 18 s on one H100."]}